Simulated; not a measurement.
{"formula": "K4Nb2OS10", "space_group": "Pca2_1", "property": "spin–orbit splittings at the band edges", "method": {"name": "r²SCAN with spin–orbit coupling", "program": "dft", "known_error": "In our tests on 11 semiconductors with no atom heavier than tellurium, r²SCAN's split-off energies were typically 5% under the measured ones (in Carrier and Wei, arXiv:cond-mat/0403409), while its gaps are usually too narrow, and its spin splittings have had only one test against measurement (Sakano et al., arXiv:1205.3005)."}, "notes": ["The bands, and so the gap, were made self-consistent with spin–orbit coupling, with no atom moved.", "Coordinates of k are in the reciprocal axes of the conventional cell.", "The remaining notes are on the crystal's structure and ground state.", "The gap in r²SCAN+rVV10 is typically 20 to 30% too narrow, by our tests."], "values": {"r²SCAN_gap_without_the_coupling_eV": 1.78, "r²SCAN_gap_with_the_coupling_eV": 1.78, "valence_top_at": "zone-boundary point k = (0, 0.5, 0)", "conduction_bottom_at": "zone-boundary point k = (0, 0.5, 0)", "valence_spin_splitting_meV": 0, "valence_spin_splitting_coefficient_α_eV_Å": 0.07, "conduction_spin_splitting_meV": 0, "conduction_spin_splitting_coefficient_α_eV_Å": "under 0.05"}, "structure": {"cell": {"a": 12.583, "b": 7.475, "c": 17.723}, "sites": [["K", "4a", 0.0576, 0.2099, 0], ["K", "4a", 0.1004, 0.1393, 0.3], ["K", "4a", 0.2387, 0.6588, 0.365], ["K", "4a", 0.2384, 0.8156, 0.1372], ["Nb", "4a", 0.0374, 0.2589, 0.7314], ["Nb", "4a", 0.1041, 0.2168, 0.5393], ["O", "4a", 0.0858, 0.7705, 0.2767], ["S", "4a", 0.0058, 0.0269, 0.6323], ["S", "4a", 0.0108, 0.5297, 0.1287], ["S", "4a", 0.0465, 0.4158, 0.4338], ["S", "4a", 0.0649, 0.5851, 0.7208], ["S", "4a", 0.0697, 0.7517, 0.9779], ["S", "4a", 0.1486, 0.0203, 0.7893], ["S", "4a", 0.1602, 0.2676, 0.8417], ["S", "4a", 0.1794, 0.9907, 0.474], ["S", "4a", 0.2342, 0.2522, 0.6451], ["S", "4a", 0.2454, 0.4341, 0.5573]], "relaxed_in": "r²SCAN+rVV10", "starting_structure": "a calculated one from the Materials Project"}, "ground_state": {"method": "r²SCAN+rVV10", "program": "dft", "energy_above_hull_meV_per_atom": 6, "magnetic_order": "none"}, "notes_on_the_results": {"notes": ["Without the coupling, neither edge is a threefold level that lies clear of the other bands, so no split-off energy is given.", "Spins at the valence edge: the band's two branches lie within 1 meV of each other. Near the zone-boundary point k = (0, 0.5, 0) they part by 2αk, with a linear coefficient α of 0.07 eV Å along [0 1 0] and next to nothing across it. The spins keep mostly to one axis, along [1 0 0]. Their component along it makes up 100% of their squared length, with each direction of k weighted by its splitting squared. Rashba's pattern makes up 51% of the spins' squared length, with the same weights.", "Spins at the conduction edge: the band's two branches lie within 1 meV of each other. Near the zone-boundary point k = (0, 0.5, 0) they have no splitting that is linear in k, or one with a coefficient under 0.05 eV Å. The fit gives about 0.011, which is too small to be resolved here."]}, "run_times": {"this_property": ["r²SCAN single point, 2 runs (68 atoms): 11 s (8 k-points) and 34 s (45 k-points) on 16 vCPUs (AMD EPYC).", "r²SCAN single point with band energies, 2 runs (68 atoms, 8 k-points): 42 s (bands at 19 k-points) and 46 s (bands at 28 k-points) on 16 vCPUs (AMD EPYC).", "r²SCAN+SOC single point with band energies (68 atoms, 8 k-points, with a search for the band edges over many further k-points): 34 min on 16 vCPUs (Intel Xeon).", "Together these used 9.6 vCPU-hours."]}}